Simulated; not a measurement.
{"formula": "Mg2SnS4", "space_group": "Pnma", "property": "point defect", "of": {"defect": "Mg vacancy", "site": ["Mg", "4c", 0.2306, 0.25, 0.4987]}, "method": {"name": "r²SCAN supercell at one k-point, searched from several starting structures in PBEsol, corrected for its size, and set against HSE06's band edges", "program": "VASP 6.6.1, with our DFT code for the band edges and the permittivity, and pydefect 0.10.1 for the correction"}, "notes": ["The remaining notes are on the crystal's structure and ground state.", "The gap in r²SCAN is typically 20 to 30% too narrow, by our tests."], "caution": "Some of these results are doubtful; see the notes after them.", "structure": {"cell": {"a": 13.011, "b": 7.541, "c": 6.242}, "sites": [["Mg", "4a", 0, 0, 0], ["Mg", "4c", 0.2306, 0.25, 0.4987], ["Sn", "4c", 0.41, 0.25, 0.9247], ["S", "4c", 0.0752, 0.25, 0.7511], ["S", "4c", 0.4078, 0.25, 0.3036], ["S", "8d", 0.1683, 0.5041, 0.2428]], "relaxed_in": "r²SCAN", "starting_structure": "a calculated one from the Materials Project"}, "values": {"host_band_gap_eV": 3.24, "stable_charges": [4, 2, 0, -2], "further_charges_may_be_stable": true, "transition_levels": [{"charges": "+4/+2", "above_valence_band_eV": 0.26, "below_conduction_band_eV": 2.98}, {"charges": "+2/0", "above_valence_band_eV": 0.83, "below_conduction_band_eV": 2.41}, {"charges": "0/-2", "above_valence_band_eV": 1.33, "below_conduction_band_eV": 1.91}], "formation_energy_with_fermi_level_at_valence_band_top_eV": {"+4": 0.01, "+3": 0.29, "+2": 0.53, "0": 2.19, "-2": 4.85}, "formation_energy_with_fermi_level_in_mid_gap_eV": 1.6, "growth_for_these_energies": {"favours_the_defect": "most", "chemical_potentials_from_elements_at_0_K_eV": {"Mg": -3.35}, "in_equilibrium_with": ["the phases into which the crystal would decompose, in its place", "elemental S", "solid MgS from the Materials Project"]}, "opposite_growth": {"chemical_potentials_from_elements_at_0_K_eV": {"Mg": -2.86}, "in_equilibrium_with": ["the phases into which the crystal would decompose, in its place", "solid MgS from the Materials Project", "solid SnS₂ from the Materials Project", "solid Sn₂S₃ from the Materials Project"], "adds_to_formation_energy_eV": 0.5}}, "ground_state": {"method": "r²SCAN", "program": "our DFT code", "energy_above_hull_meV_per_atom": 10, "magnetic_order": "none"}, "notes_on_the_results": {"notes": ["Charges from +4 to −2 were calculated, in a supercell of 56 atoms whose images lie 9.8 Å apart. There, at one mean-value k-point, away from Γ, VASP relaxed 56 defect structures with PBEsol, and then, with r²SCAN, the best at each charge that the defect held. A relaxation stops, often at its first step in the second functional, once it is predicted to gain under 4 meV more in the first or 8 meV in the second, and that gain is counted. One that runs out of steps may have up to 50 meV left. The size correction (after Kumagai and Oba) uses a static permittivity of 9.5 to 10.8 by axis. Of two sites it is on the one that is lowest at a charge of −2, by 0.18 eV in PBEsol. Its other charges were started only there, and on another site its levels may differ.", "Aligned by the mean electrostatic potential, HSE06's valence-band top lies 0.42 eV below r²SCAN's, and its conduction-band bottom 0.14 eV above r²SCAN's, whose gap is 2.69 eV with the supercell's settings. These values leave out spin–orbit coupling, which hardly changes the ground state's gap. Unless it is said below, a deep level stays put while those edges move, so its depth changes by that edge's shift.", "The level (+4/+2) takes more than one electron at once, but there the charge +3 lies 0.03 eV higher, so near that a negative U isn't shown. The level (+2/0) takes more than one electron at once, and there the charge +1 lies at most 0.83 eV higher (which is what a free hole adds to the charge of 0), so the size of any negative U isn't known. The level (0/−2) takes more than one electron at once, but there the charge −1 lies 0.09 eV higher with its hole self-trapped (and its self-interaction taken out), so near that a negative U isn't shown.", "At a charge of −2, its 6 nearest S (at first 2.56 to 2.74 Å away) move by up to 0.2 Å outwards and 0.1 Å inwards. At a charge of 0, one S atom nearby moves 1.0 Å towards the site, and then has 1 S at 2.06 Å and 1 Sn at 2.47 Å, while one other S atom moves 0.9 Å towards the site. At a charge of +2, one S atom nearby moves 2.2 Å, into the empty site, and then has 2 S at 2.05 to 2.11 Å. At a charge of +4, one S atom nearby moves 3.3 Å, into the empty site, and then has 3 S at 2.06 to 2.16 Å.", "These energies put the crystal 10 meV per atom above its competing phases of other formulas, which is within the functional's error, so it is taken as level with them, which narrows the chemical potentials' range or fixes them.", "The following capture's numbers are only for information, and aren't settled, since one of its two states is never stable. At a charge of −1 the defect can capture an electron from the conduction-band bottom, which frees 2.01 eV. The atoms then move, by 2.8 amu^½ Å in mass-weighted distance, and give 0.52 eV to phonons, so the emission peaks at 1.48 eV. Of that relaxation, 0.13 eV is the correction for the cell's size, mostly for the ions' polarisation beyond it. The motion and its forces are only those within the cell. By the forces that set off that motion, the phonons' mean energy is 31 meV, and so the Huang–Rhys factor is 17. That makes the band 0.30 eV wide at half its height in the cold, and 0.41 eV at 300 K. The two states' parabolas cross 1.1 eV up, which is the classical barrier to capture without light. Any error in HSE06's gap passes into these energies. This capture is at the level (−1/−2), 1.24 eV above the valence-band top and 2.01 eV below the conduction-band bottom. That isn't among the levels above, since the state at a charge of −1 misses being stable by 0.09 eV where it comes nearest. In that state the hole traps itself. 74% of its orbital is on one S, with 7% on another S nearby. The first S's bond to Sn, of 2.38 Å, lengthens by 0.11 Å, and its 2 bonds to Mg, of 2.53 to 2.59 Å, lengthen by between 0.14 and 0.17 Å.", "At a charge of +1 and 0 at least one starting structure didn't settle, or rearranged the whole cell, and is left out. At a charge of 0 or above, the vacancy's holes can bond the anions around it in many ways. So further starting structures brought those anions together, or moved one towards the empty site. The most promising new structures, if any, were also relaxed in r²SCAN, and count where it finds them clearly lower. A still lower one isn't ruled out. That near the valence-band top, and at so high a charge, (+4/+2) may not lie in the gap at all, given the error of the correction for the cell's size.", "With the Fermi level at the valence-band top, Sn on Mg's site and a distant vacancy of Sn together cost 2.5 eV less, so there this vacancy may turn into such a pair.", "With the Fermi level at the valence-band top, the formation energy is 3.61 eV at a charge of −1. By these runs that charge is never stable.", "With the Fermi level less than 0.82 eV below the conduction-band bottom its energy is below zero, so it would form until it had pushed the Fermi level back.", "The size correction reaches 1.6 eV, so the energy at a charge of +4 is less sure. The level (+4/+2) lies inside r²SCAN's own valence band, and would leave the gap if it moved with that edge to HSE06's. At a charge of +4 it has in effect become S on Mg's site beside a vacancy of S. No barrier to that change was calculated, so a plain vacancy may persist, with other levels. Only the nearest neighbours are listed, so longer bonds may be left out. HSE06 often makes so wide a gap too narrow, by a few tenths of an eV or, in the widest, by over 2 eV, so levels may lie further from one edge or both than is given, and one just inside the true gap may be missed. The edges' error also passes into the formation energies of charged states, and of those with a shallow or localised carrier."], "on_the_method": {"known_error": "This sort of defect wasn't checked systematically, but donors' levels deeper than 0.1 eV were 0.4 eV from measured ones on average, and anion vacancies' 0.6 eV; formation energies were 0.5 eV off for Schottky and Frenkel pairs, nearly all in halides, and a like calculation of neutral oxygen vacancies was 0.8 eV off."}}, "run_times": {"this_property": ["Our DFT code, r²SCAN single point (28 atoms, 18 k-points): 11 s on 4 vCPUs (AMD EPYC).", "Our DFT code, HSE06 single point (28 atoms, 18 k-points): 98 s on 32 vCPUs (Intel Xeon).", "Our DFT code, r²SCAN single point with band energies (28 atoms, 32 k-points, bands at 4 k-points): 16 s on 4 vCPUs (AMD EPYC).", "Our DFT code, r²SCAN DFPT Γ-point phonons, permittivity and Born charges with their ground state (28 atoms, 24 k-points, further k-points of its own for the field's response): 2.8 min on 16 vCPUs (AMD EPYC).", "pydefect, finite-size charge corrections, 56 runs: 2 to 5 s each on 4 vCPUs, summing to 2.8 min.", "Its runs, timed or not, include those on the perfect crystal, and any on an element, but not those behind its hull of competing phases."]}}